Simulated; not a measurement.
{"formula": "SrLa5Ag6", "space_group": "Cmmm", "property": "orbital make-up of the electronic states", "method": {"name": "r²SCAN, with Löwdin's projections of the states", "program": "our DFT code", "known_error": "In our tests on 61 crystals, our DFT code and VASP agreed within 0.05 eV on a centre and 1 point on a share nine times in ten, but another choice of orbitals often changes a share by 10 to 60% of itself, and typically moves a centre by 0.1 eV, or by 0.3 for an early metal's d and 0.7 for a metal's p."}, "notes": ["Our DFT code projects the states on free atoms' orbitals, made orthogonal by Löwdin's method, and our own script averages over energy, so counts and shares are approximate.", "A shell's centre is the mean energy of the middle 80% of its filled states, over all its element's atoms, and its marks are the means around their 10% and 90% points. Its count includes its share of the bonds, so a formally empty shell has one too.", "Energies are from the Fermi level, and states are counted down to −12 eV, or −17 for La 5d. A shell may have gaps between its marks, so its centre is a mean and needn't be a level. Weight in a distant band can pull a mark far out, and the centre too.", "Densities of states are of both spins, and are converged to about 5%, except beside narrow peaks and in dips. Those at the Fermi level are averaged over about 0.1 eV, so beside a steep edge they take in its tail.", "The rest of the states lies in shells that aren't named, such as most elements' outer s, or in no orbital, as between the atoms. Most metals' empty p shells aren't projected on, so their neighbours' counts and shares take in part of that weight.", "The empty d shell of Sr is projected on for the shares, and not for the counts.", "The d shells of Sr and La are wide enough to take in part of the neighbours' states, so their weight in the filled states and at the Fermi level can be too high.", "The f shell of La is empty in the free atom, so its count is mixed in from other states, and its weight in the filled states and at the Fermi level depends much on the projection."], "values": {"filled_shells": {"La 5d": {"electrons_per_atom": 2.3, "centre_eV": -1.67, "lower_mark_eV": -4.8, "upper_mark_eV": -0.2}, "La 4f": {"electrons_per_atom": 0.1, "centre_eV": -1.54, "lower_mark_eV": -5.1, "upper_mark_eV": -0.1}, "Ag 4d": {"electrons_per_atom": 9.7, "centre_eV": -5.02, "lower_mark_eV": -5.3, "upper_mark_eV": -4.7}}, "states_at_the_fermi_level_per_eV_per_atom": 0.76, "mean_states_per_eV_per_atom_in_ranges_from_the_fermi_level": {"−1.5 to 0 eV": 0.59, "−0.3 to 0 eV": 0.85, "0 to 0.3 eV": 0.81, "0 to 1.5 eV": 1.24}, "shares_at_the_fermi_level_percent": {"La 5d": 59, "La 4f": 7, "Sr 4d": 7, "Ag 4d": 4, "the rest": 23}, "states_at_the_fermi_level_per_eV_per_atom_of_its_element": {"Sr 4d": 0.61, "La 5d": 1.08, "La 4f": 0.13, "Ag 4d": 0.065}}, "structure": {"cell": {"a": 5.412, "b": 16.265, "c": 7.634}, "sites": [["Sr", "2a", 0, 0, 0], ["La", "2d", 0, 0, 0.5], ["La", "4i", 0, 0.3356, 0], ["La", "4j", 0, 0.3339, 0.5], ["Ag", "4l", 0, 0.5, 0.2613], ["Ag", "8n", 0, 0.1711, 0.2524]], "relaxed_in": "r²SCAN", "starting_structure": "a calculated one from the Alexandria database"}, "ground_state": {"method": "r²SCAN", "program": "our DFT code", "energy_above_hull_meV_per_atom": 14, "magnetic_order": "none"}, "notes_on_the_results": {"notes": ["Within 1.5 eV of the Fermi level the density of states, per eV and atom and averaged over about 0.1 eV, is highest (3.45) at the upper end of that range. Within 1.5 eV of the Fermi level it is lowest (0.15) at the lower end of that range."]}, "run_times": {"this_property": ["Our DFT code, r²SCAN single point with density of states, 2 runs (12 atoms, 245 k-points, 1,521-point k-mesh for the density of states): 65 to 69 s each on 16 vCPUs (AMD EPYC).", "Of these, the runs added for the analysis of the shells (methods run: r²SCAN) used 17 vCPU-minutes.", "Of these, the runs added for the analysis of the Fermi level (methods run: r²SCAN) used 18 vCPU-minutes.", "A calculation may also rest on runs that weren't added for it."]}}